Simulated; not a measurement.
{"formula": "CuGa2", "space_group": "I4/mcm", "property": "Bader charges", "method": {"name": "r²SCAN, with Bader's analysis of the density", "program": "our DFT code", "known_error": "In our tests on over 100 crystals, our DFT code's and VASP's mean charges of an element differed by 0.01 e in the median, and by about 0.3 e at most, in perchlorates, where our DFT code's match a calculation with all the electrons."}, "notes": ["A Bader charge is not an oxidation state: in a salt it's usually smaller, and in an alloy it also counts how the atoms share the space.", "Our own script averages the atoms' charges, and gives any maximum of the density on a bond between two like atoms of a non-metal or metalloid to those atoms.", "Electrons between the atoms, as in an electride, count as an atom's unless the density has a maximum there."], "caution": "The crystal's structure or ground state is in some doubt; see the notes after the results.", "values": {"mean_charges_e": {"Cu": -0.33, "Ga": 0.17}, "mean_basin_volumes_Å3": {"Cu": 13.3, "Ga": 15.7}}, "structure": {"cell": {"a": 6.041, "c": 4.906}, "sites": [["Cu", "4a", 0, 0, 0.25], ["Ga", "8h", 0.1558, 0.6558, 0]], "relaxed_in": "r²SCAN", "starting_structure": "a guess, made by putting other elements into another crystal's structure, and relaxing or resizing it with learned potentials"}, "ground_state": {"method": "r²SCAN", "program": "our DFT code", "energy_above_hull_meV_per_atom": 67, "magnetic_order": "none"}, "notes_on_the_results": {"notes": ["The remaining notes are on the crystal's structure and ground state.", "The crystal lies 67 meV per atom above another structure of this formula, one built by analogy with a form of CuAl₂, in space group Fm-3m.", "Another structure of this formula, a measured one (COD 1524302) in space group P4/mmm, lies 46 meV per atom below the crystal."]}, "run_times": {"this_property": ["Our DFT code, r²SCAN single point with Bader charges (6 atoms, 10×10×10 k-mesh): 15 s on 4 vCPUs (Intel Xeon)."]}}